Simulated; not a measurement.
{"property": "core-level binding energies and their shifts (XPS)", "surface": "hydroxylated monoclinic HfO₂(-111), with 2.3 terminal OH and 2.3 bridging OH per nm²", "species": "C4F8 (octafluorocyclobutane), adsorbed whole. 2 of its F are each bonded to 1 Hf of the surface.", "structure_from": "r²SCAN+rVV10 in our DFT code relaxed it, after a search with a learned potential. It's the lowest structure found in which the adsorbate stays whole, and its reactions, which may lead lower, weren't searched for. In that functional it lies at -0.66 eV from the clean slab and the free adsorbate.", "series": ["Core levels after adsorption of the fluorocarbons on hydroxylated monoclinic HfO₂(-111), with 2.3 terminal OH and 2.3 bridging OH per nm², changing the carbon frame", "Core levels after adsorption of C4F8 on hydroxylated crystalline oxides, changing the oxide", "Core levels after adsorption of C4F8 on hydroxylated HfO₂, changing its form and face", "Core levels after adsorption of C4F8 on the metals, nitrides and oxides that meet in selective deposition, changing the surface", "Core levels after adsorption of C4F8 on monoclinic HfO₂(-111), changing how the surface is ended"], "slab": "The slab was cut from the bulk crystal, with 3 trilayers, of which the lowest is held. Water was split on it, at places that were sought with the learned potential PET-MAD and ranked in r²SCAN+rVV10. Its back has the same ending, which is held too. Here its cell has 12 H, 78 O, 36 Hf, 8 F and 4 C in all, on 1.31 nm², which makes 0.76 of the added species per nm². A terminal OH can lean over to bridge two Hf at almost no change of energy, so an adsorbate can move it. On the like face of ZrO₂ every OH is bridging.", "definition": "A binding energy is the energy that takes one electron out of that atom's core shell, with the other electrons relaxed and the nuclei held, as in the main line of an X-ray photoelectron spectrum (XPS). It counts from the clean face's vacuum level, with the substrate's own lines held where they are on the clean face, as spectra are aligned in practice. A measured spectrum counts from the sample's Fermi level, and so lies several eV lower, so it's the distances between the lines here, the substrate's included, that compare with one. A shift is this line less the other, so that a positive one is a higher binding energy. Its initial-state part is the change in the depth of the shell's Kohn–Sham level without a hole, and its final-state part is the rest, which is negative where the hole is better screened. Satellites, multiplets and vibrations are left out.", "method": "Plane-wave PAW DFT in VASP 6.6.1, in r²SCAN, HSE06 and PBEsol, all on that one structure, with a cutoff of 450 eV, real-space projectors, Gaussian smearing of 0.05 eV, the Γ point, and the Coulomb kernel cut off across the vacuum. The PAW files are H, O, Hf_sv_GW, F and C. Each energy is the difference of two self-consistent total energies, with and without the hole (ΔSCF). The hole is spherical and has no spin, and the rest of the core is frozen. The runs have no spin. The electron leaves the slab. Our own classical correction turns the thin slab, with a hole in every cell, into a thick solid with one hole. It treats the hole as a charge in a layered dielectric (after Komsa and Pasquarello, Phys. Rev. Lett. 110, 095505, 2013), whose permittivity is the slab's own answer to a field in r²SCAN. With a hole the bands' fillings are held, with few or no empty bands, so VASP's warnings of too few bands and of their order are expected. The energy is minimised until a step gains under 3 meV, or for at most 16 steps (twice, if those still gain over 30), in PBEsol from the ground state's orbitals, and then in each other functional from the last one's. That aims at the state which grows out of the ground state, though where the hole pulls an empty level down, electrons can drift into it. Charges are Bader's, from critic2, and count the hole's own. They're only a rough guide to a shift, since a hole makes its atom's basin swell, and the border between two atoms of one element moves easily. So a species' gain of Bader electrons overstates what the hole draws from the slab, most of all where its atom is bonded to the surface. A bond here is a distance within about 0.4 Å of the sum of two covalent radii.", "scale": "The calculation gives only differences, so each functional is made to match one measured line of each element, which no shift depends on: F 1s at 694.31 eV in HF gas (as given by Beach, 1985); C 1s at 290.84 eV in CH4 gas (as given by Wang and Chong, 2025); Hf 4f7/2 at 14.2 eV from the Fermi level in hafnium (as given by the X-Ray Data Booklet), with HSE06 made to match r²SCAN on HfCl4 gas instead; O 1s at 539.9 eV in H2O gas (as given by Ozaki et al., 2016). ", "known_errors": "Our lab check was on OH, water and small molecules on oxides, half of them on TiO₂. r²SCAN missed 14 measured shifts between two lines of one element in one sample by 0.30 eV on average, or 11% of their mean size (HSE06 by 0.31 eV and PBEsol by 0.29 eV), and by 1.1 at most, and had the right sign in 14 of the 14 of 0.2 eV or more. It missed 4 distances between lines of unlike elements by 0.34 eV on average, or 0.16% (HSE06 by 0.26 eV and PBEsol by 0.53 eV), and by 0.5 at most. That met our own marks. It had no case like this one, with such a species on this sort of substrate, so these values' errors may be larger. A transition metal's own line in a compound is less sure: r²SCAN missed 6 measured shifts of Ti, Cr, Fe and Co between gases by 0.45 eV on average, or 18% (HSE06 by 0.30 eV). The scale of Hf is set in a metallic crystal, and carries over to other materials less well. On such scales r²SCAN's binding energies of gases were off from measurements by -0.1 to +0.1 eV for Sn, -1.2 to -0.3 eV for Ti, -1.1 to -0.3 eV for Cr, +0.3 to +0.4 eV for Fe and +0.2 to +0.9 eV for Co (at most 0.3%), and no other element was tested. A distance between such a line and another element's has that error too, and shifts between like compounds should be surer. On the molecules by which we chose the PAW files, r²SCAN's shifts differed on average from those of all-electron PySCF, whose whole core relaxes, by 0.03 eV for F (3%; 8 molecules; 0.01 eV in the final-state part alone), 0.05 eV for C (1%; 10 molecules; 0.03 eV in the final-state part alone), 0.04 eV for Hf (2%; 3 molecules; 0.25 eV in the final-state part alone) and 0.03 eV for O (2%; 8 molecules; 0.05 eV in the final-state part alone). In tests on a few insulators and semiconductors, a line moved by 0.03 eV on average and 0.16 at most with the holes twice as far apart, at the same coverage (21 holes, in PBEsol); by 0.03 eV on average and 0.10 at most with a thicker slab (9 holes, in PBEsol); by 0.01 eV on average and 0.08 at most with a finer k-mesh (15 holes, in PBEsol); by 0.03 eV on average and 0.13 at most with a cutoff of 600 eV and exact projectors (9 holes, in r²SCAN). Between our thin slabs of one compound, the distance of the substrate's own lines from each other varies by up to about 0.4 eV (0.7 in SrTiO₃). No shift of a surface species from a free molecule was checked against measurements, and such a one also has the error of the face's vacuum level. The lines are for this coverage, and include the field of the species in the other cells. In three PBEsol tests outside metals, a quarter of the coverage moved a line by 0.14 to 0.37 eV, or 14 to 27% of the species' change to the vacuum level. A line also depends on its structure: bonds 0.02 Å shorter moved one molecule's Hf 4f by 0.22 eV.", "substrate": {"about": "Its own lines are of a hole on one atom near the clean slab's middle, which is only 5 Å under its outermost atoms, moved by their initial-state shifts to the mean of that element's atoms there.", "binding_energy_eV": {"Hf 4f7/2": {"r²SCAN": 21.33, "HSE06": 21.31, "PBEsol": 20.97}, "O 1s": {"r²SCAN": 535.2, "HSE06": 535.2, "PBEsol": 535.35}}, "standard_deviation_of_those_atoms'_levels_in_r²SCAN_eV": {"Hf": 0.05, "O": 0.21}, "electronic_permittivity_in_the_slab's_middle_in_r²SCAN": 4.5, "change_of_the_vacuum_level_from_the_clean_face's_in_r²SCAN_eV": -0.26}, "lines": [{"line": "F 1s", "atom": "F1", "which_is": "F in C4F8, bonded to C, and to Hf of the surface", "atoms_like_it_with_itself": 2, "bond_lengths_ang": {"C": [1.34], "surface Hf": [2.7]}, "height_over_the_clean_face's_outermost_heavy_atom_ang": 0.7, "binding_energy_eV": {"r²SCAN": 694.07, "HSE06": 694.11, "PBEsol": 693.93}, "shifts": [{"from": "free C4F8's F bonded to C", "eV": {"r²SCAN": -0.65, "HSE06": -0.64, "PBEsol": -0.75}, "initial-state_part_in_r²SCAN_eV": 0.77, "final-state_part_in_r²SCAN_eV": -1.42}], "in_r²SCAN": {"bader_charge_without_and_with_the_hole_e": [-0.67, 0.04], "species'_gain_of_bader_electrons_with_the_hole": 0.08, "range_of_the_like_atoms'_initial-state_shifts_from_this_one_eV": [0.0, 0.15], "correction_for_the_hole's_images_already_included_eV": 2.8}}, {"line": "C 1s", "atom": "C2", "which_is": "C in C4F8, bonded to 2 F and 2 C", "atoms_like_it_with_itself": 4, "bond_lengths_ang": {"F": [1.33, 1.34], "C": [1.57, 1.57]}, "height_over_the_clean_face's_outermost_heavy_atom_ang": 3.2, "binding_energy_eV": {"r²SCAN": 296.63, "HSE06": 296.89, "PBEsol": 296.44}, "shifts": [{"from": "free C4F8's C bonded to 2 F and 2 C", "eV": {"r²SCAN": -0.47, "HSE06": -0.45, "PBEsol": -0.54}, "initial-state_part_in_r²SCAN_eV": 0.44, "final-state_part_in_r²SCAN_eV": -0.91}], "in_r²SCAN": {"bader_charge_without_and_with_the_hole_e": [1.31, 0.41], "species'_gain_of_bader_electrons_with_the_hole": 0.07, "range_of_the_like_atoms'_initial-state_shifts_from_this_one_eV": [-0.02, 0.21], "correction_for_the_hole's_images_already_included_eV": 3.06}}, {"line": "F 1s", "atom": "F3", "which_is": "F in C4F8, bonded to C", "atoms_like_it_with_itself": 6, "bond_lengths_ang": {"C": [1.34]}, "height_over_the_clean_face's_outermost_heavy_atom_ang": 4.0, "binding_energy_eV": {"r²SCAN": 694.31, "HSE06": 694.36, "PBEsol": 694.21}, "shifts": [{"from": "free C4F8's F bonded to C", "eV": {"r²SCAN": -0.41, "HSE06": -0.4, "PBEsol": -0.48}, "initial-state_part_in_r²SCAN_eV": 0.39, "final-state_part_in_r²SCAN_eV": -0.8}], "in_r²SCAN": {"bader_charge_without_and_with_the_hole_e": [-0.65, 0.08], "species'_gain_of_bader_electrons_with_the_hole": 0.07, "range_of_the_like_atoms'_initial-state_shifts_from_this_one_eV": [-0.07, 0.21], "correction_for_the_hole's_images_already_included_eV": 3.15}}, {"line": "Hf 4f7/2", "atom": "Hf4", "which_is": "surface Hf bonded to 6 O, and to F of the species", "atoms_like_it_with_itself": 2, "bond_lengths_ang": {"O": [1.98, 2.1, 2.12, 2.13, 2.16, 2.24], "species F": [2.7]}, "height_over_the_clean_face's_outermost_heavy_atom_ang": -1.9, "binding_energy_eV": {"r²SCAN": 21.52, "HSE06": 21.53, "PBEsol": 21.17}, "shifts": [{"from": "the substrate's own line", "eV": {"r²SCAN": 0.19, "HSE06": 0.22, "PBEsol": 0.19}, "initial-state_part_in_r²SCAN_eV": 0.13, "final-state_part_in_r²SCAN_eV": 0.06}], "in_r²SCAN": {"bader_charge_without_and_with_the_hole_e": [2.63, 2.77], "range_of_the_like_atoms'_initial-state_shifts_from_this_one_eV": [0.0, 0.08], "correction_for_the_hole's_images_already_included_eV": 2.31}}], "agreement_of_the_functionals": {"shifts_whose_sign_they_agree_on": 4, "shifts_whose_sign_they_disagree_on": 0, "their_mean_span": "0.08 eV, or 17% of the shifts' mean size"}, "clean_face's_top_atoms'_binding_energies_in_r²SCAN_eV": ["Hf bonded to 7 O, 1.9 Å deep: 21.28", "Hf bonded to 7 O, 2.2 Å deep: 21.59", "Hf bonded to 6 O, 1.9 Å deep: 21.52"], "structure": {"about": "In Å, with z along the outward normal. The atoms with lines are numbered, and the rest of the species and the slab's nearest atoms follow.", "cell_ang": [[11.87, 0.0, 0.0], [-4.945, 11.033, 0.0], [0.0, 0.0, 25.0]], "atoms": ["F1 0.00 0.00 0.00", "C2 -1.01 -2.04 2.44", "F3 -2.07 -1.87 3.24", "Hf4 -0.39 0.37 -2.64", "F -1.83 0.48 1.12", "C -0.83 -0.41 0.97", "C -1.41 -1.87 0.93", "F -2.69 -2.01 0.65", "F -0.67 -2.72 0.16", "F -0.36 -3.15 2.75", "C -0.15 -0.73 2.34", "F -0.33 0.17 3.30", "F 1.15 -1.01 2.20", "O -0.33 0.16 -4.61", "O 1.63 0.93 -2.46", "O -1.65 -1.17 -1.91", "O 0.71 -1.45 -2.69", "O -0.83 2.41 -2.06", "O -2.46 0.82 -3.39", "H -2.44 2.21 -0.19", "Hf -0.54 -3.06 -2.41", "H 1.69 -3.09 -0.98", "O 1.18 -3.83 -1.40", "O -3.22 2.22 -0.75", "O 2.45 -1.53 -0.73", "H -3.96 0.63 -0.98", "H 3.25 -1.58 -0.21", "O -1.48 -4.96 -2.06", "O -4.47 -0.12 -1.37", "Hf 2.70 -0.92 -2.66", "H -3.04 -5.24 -0.21", "Hf -2.13 0.95 -5.48", "Hf -3.42 -1.16 -2.97", "Hf -2.90 2.77 -2.68", "O 1.10 3.37 -3.89"]}, "run_times": ["the ground state of a slab in VASP, in PBEsol and then r²SCAN and then HSE06, with its answer to a field (138 atoms): 4,208 s on 16 vCPUs (AMD EPYC).", "a core hole of a slab in VASP, in PBEsol and then r²SCAN and then HSE06, 4 runs (138 atoms): 1,920 to 2,886 s each on 16 vCPUs (AMD EPYC)."]}